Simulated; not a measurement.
{"formula": "RbMnVCl6", "space_group": "C2", "property": "orbital make-up of the electronic states", "method": {"name": "r²SCAN+U+rVV10 (U = 1.7 eV on Mn and 1 eV on V), with Löwdin's projections of the states", "program": "our DFT code", "known_error": "In our tests on eleven compounds of Cr to Ni, VASP's U, which acts on other orbitals than our DFT code's, gave the d states 1 to 9 points more of the valence edge, in one made the lowest empty state another band's, and moved the d states' centre up by up to 0.4 eV and the anion's p down by up to 0.6 in the five where those were compared, while another choice of orbitals often changes a share by 10 to 60% of itself."}, "notes": ["Our DFT code projects the states on free atoms' orbitals, made orthogonal by Löwdin's method, and our own script averages over energy, so counts and shares are approximate.", "A shell's centre is the mean energy of the middle 80% of its filled states, over all its element's atoms, and its marks are the means around their 10% and 90% points. Its count includes its share of the bonds, so a formally empty shell has one too.", "Energies are from the valence-band top, and states are counted down to −12 eV, or −17 for Rb 4p, V 3d and Cl 3p. A shell may have gaps between its marks, so its centre is a mean and needn't be a level. Weight in a distant band can pull a mark far out, and the centre too.", "The U lowers the filled states of the shell that it acts on and raises the empty ones, so these figures depend on its size.", "The shares of the highest filled and the lowest empty state are means over any states that are degenerate with them. Those within 0.3 eV can differ, since a flatter band nearby can outweigh that state.", "The rest of the states lies in shells that aren't named, such as most elements' outer s, or in no orbital, as between the atoms. Most metals' empty p shells aren't projected on, so their neighbours' counts and shares take in part of that weight.", "These states are calculated without spin–orbit coupling, which would split Rb 4p.", "The remaining notes are on the crystal's structure and ground state.", "The crystal's structure is within 0.1 Å of space group P312.", "In our tests on five chlorides and bromides, the gap in r²SCAN with a U was up to 1.5 eV too narrow.", "r²SCAN+U+rVV10 can choose the wrong magnetic order, or give one to a crystal that really has none.", "With a U, an order of the d orbitals can distort a crystal far more than it really does."], "caution": "The crystal's structure or ground state is in some doubt; see the notes after the results.", "structure": {"cell": {"a": 6.4, "b": 11.09, "c": 7.186, "beta": 90.35}, "sites": [["Rb", "2a", 0, 0, 0], ["Mn", "2b", 0, 0.3331, 0.5], ["V", "2b", 0, 0.6674, 0.5], ["Cl", "4c", 0.125, 0.5075, 0.6969], ["Cl", "4c", 0.1727, 0.8105, 0.6947], ["Cl", "4c", 0.1951, 0.1795, 0.6931]], "relaxed_in": "r²SCAN+U+rVV10 (U = 1.7 eV on Mn and 1 eV on V)", "starting_structure": "a calculated one from the Alexandria database"}, "values": {"filled_shells": {"Rb 4p": {"electrons_per_atom": 6.0, "centre_eV": -9.4, "lower_mark_eV": -9.4, "upper_mark_eV": -9.4}, "Mn 3d": {"electrons_per_atom": 5.2, "centre_eV": -2.75, "lower_mark_eV": -4.1, "upper_mark_eV": -0.6}, "V 3d": {"electrons_per_atom": 3.4, "centre_eV": -1.96, "lower_mark_eV": -5.0, "upper_mark_eV": -0.1}, "Cl 3p": {"electrons_per_atom": 5.6, "centre_eV": -2.5, "lower_mark_eV": -4.0, "upper_mark_eV": -1.1}}, "shares_within_0.3_eV_of_the_valence_band_top_percent": {"Cl 3p": 49, "V 3d": 29, "Mn 3d": 20, "the rest": 2}, "shares_within_0.3_eV_of_the_conduction_band_bottom_percent": {"V 3d": 85, "Cl 3p": 13, "the rest": 2}, "shares_of_the_highest_filled_state_percent": {"Cl 3p": 52, "V 3d": 25, "Mn 3d": 21, "the rest": 1}, "shares_of_the_lowest_empty_state_percent": {"V 3d": 87, "Cl 3p": 10, "the rest": 3}, "other_spins_edge_below_the_valence_band_top_eV": 1.22, "other_spins_edge_above_the_conduction_band_bottom_eV": 1.24, "top_and_bottom_have_opposite_spins": false}, "ground_state": {"method": "r²SCAN+U+rVV10", "program": "our DFT code", "energy_above_hull_meV_per_atom": 25, "magnetic_order": "ferromagnetic", "kind_of_order_is_decided_in_this_method": false}, "notes_on_the_results": {"notes": ["The highest energy at which Rb 4p holds most of the states is −9.34 eV, and the next band begins 4.60 eV above that.", "The remaining notes are on the crystal's structure and ground state.", "The crystal's relaxation began in space group P312 with 9 atoms in the primitive cell, and didn't keep that symmetry.", "The magnetic order is undecided, since the lowest states are too close to rank with confidence.", "The electrons with a U may settle in several states, and this is the lowest that a search found in this cell."]}, "run_times": {"this_property": ["Our DFT code, r²SCAN+U+rVV10 single point with density of states (9 atoms, 100 k-points, 800-point k-mesh for the density of states, spin-polarised): 92 s on 16 vCPUs (Intel Xeon)."]}}